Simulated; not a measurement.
{"material": "amorphous B₀.₈Ba₀.₂O₁.₄ on monolayer WSe₂", "family": "amorphous insulators on monolayer channels", "design": {"channel": "WSe2", "host": "B", "guest": "Ba", "share": 0.2, "nitrogen": 0}, "what": "band alignment of amorphous B₀.₈Ba₀.₂O₁.₄ and monolayer WSe₂, as the mean of 16 stacks", "method": "A stack is periodic, with one perfect trigonal prismatic sheet of 12 formula units between the two faces of a film of the insulator. The film was melted and quenched alone by the learned potential PET-MAD, with every mass set to 25 u, and four hydrogens on each face, which extra anions balance (two H₂O in an oxide). Restraints kept it within 21 Å, the anions apart, and each hydrogen on an anion near its face. That potential, with D3's dispersion, laid the sheet on the film and set the stack's height. Then r²SCAN+rVV10 relaxed its atoms for up to about eight steps at Γ, and r²SCAN at one other k-point lined up the sheet and the film's middle by the potentials at their atoms. The insulator's edges are medians over 6 cells of the glass alone, which PET-MAD quenched and r²SCAN relaxed. They are from PBE0 with 1/ε∞ of exact exchange, in one snapshot of PET-MAD's zero-point and 300 K vibrations. The sheet is cut from the 2H crystal, as r²SCAN+rVV10 relaxes that. Its edges are the free sheet's in HSE06, each moved as spin–orbit coupling moves r²SCAN's. The code is our DFT code, but for the crystal, the spin–orbit shifts and the glass's ε∞, which are VASP's. The optical permittivity is from r²SCAN in VASP.", "check_against_measurements": {"summary": "This method failed its check, against 20 barriers for holes by photoemission on MoS₂ and WS₂ of one or more layers. A change of insulator was 1.31 eV off (root mean square), where 0.5 was allowed and predicting no change gives 1.28. The values were 1.0 eV off, and the worst, one each of TiO₂ and ZnO, 2.5 eV. Three changes of channel on silica were 0.95 eV off, against 0.57. Six conduction edges by internal photoemission were from 0.4 eV too low to 1.4 eV too high. These figures are from before hydrogen was tethered to the anions in the melt. The channel's gap, which the barrier for electrons subtracts, is unchecked, as are the density, the permittivity and the bonds.", "properties": {}}, "caveats": ["The barriers rest on the dipoles of the film's faces, which the potential and the assumed amount of hydrogen set, and the standard errors leave that out. The potential feels no long-range field, and nothing keeps a film unpolarised. So a stack's barriers are for the film's middle, between faces whose own can differ by 2 eV. An insulator that is grown on a sheet may meet it quite differently, and its screening of the sheet's gap isn't included.", "A stack has a gap if r²SCAN gives it over 0.3 eV at its one k-point. The others are averaged in, and the mean is unsound if they are the majority.", "By our own rule, a cell is partly crystallised if its cations' strongest Bragg peak is over half a perfect crystal's. Glassy ones have 0.15 to 0.4 of it, and some lie between.", "The hybrid's gaps of these glasses can miss those of real films by about 2 eV either way. Silica's is 9.9 eV against a measured 8.9 (Afanas'ev and Stesmans, 2000).", "The quick quench leaves defects in some films, such as molecules of water, or silicon with under four anions."], "percent_of_stacks_with_a_gap": 100.0, "channel_gap_ev": 1.763, "values": {"electron_barrier_ev": 2.662, "hole_barrier_ev": 3.962, "insulator_gap_ev": 8.386, "density_g_cm3": 2.74, "optical_permittivity": 2.285}, "standard_errors_of_sampling": {"electron_barrier_ev": 0.149, "hole_barrier_ev": 0.164, "insulator_gap_ev": 0.152, "density_g_cm3": 0.032, "optical_permittivity": 0.028}, "standard_deviation_between_stacks_ev": 0.488, "with_the_glass_edges_from": {"r2scan": {"electron_barrier_ev": 1.775, "hole_barrier_ev": 1.562}, "hse06": {"electron_barrier_ev": 2.012, "hole_barrier_ev": 2.388}, "dielectric_dependent_pbe0_at_rest": {"electron_barrier_ev": 2.877, "hole_barrier_ev": 4.07}}, "partly_crystallised_but_counted_with_the_rest": {"stacks": "0 of 16", "cells_of_the_glass": "0 of 6"}, "estimate_for_four_sheets": {"how": "No such stack was calculated. Four free sheets' edges are placed by the potentials at their outermost sheet's atoms, in the monolayer's line-up. They are from a 6×6 k-mesh, which can widen the gap by about 0.1 eV.", "electron_barrier_ev": 2.778, "hole_barrier_ev": 4.019, "channel_gap_ev": 1.59}, "definitions": "The barrier for holes is the channel's valence edge less the insulator's, and that for electrons is the insulator's conduction edge less the channel's. By our own rule, the glass's valence edge passes over one filled level for every 20 anions, which in oxides usually puts it 0.2 to 0.7 eV under the highest, and with nitrogen can put it further. Its conduction edge passes over up to as many empty levels that are spread over fewer than ten atoms.", "run_times": ["r²SCAN and HSE06 on the channel in our DFT code, 2 runs (3 to 12 atoms): 24 to 45 s each on 16 vCPUs (AMD EPYC, Intel Xeon).", "melt, quench and vibrations of the glass with PET-MAD, 6 runs (120 atoms): 1,248 to 2,331 s each on 4 vCPUs (AMD EPYC, Intel Xeon).", "r²SCAN relaxation of the glass in our DFT code, 6 runs (120 atoms): 449 to 1,392 s each on 16 vCPUs (AMD EPYC, Intel Xeon).", "levels of the glass in our DFT code, once with HSE06 and twice with dielectric-dependent PBE0, 6 runs (120 atoms): 232 to 1,377 s each on 16 vCPUs (AMD EPYC, Intel Xeon).", "melt and quench of the film with PET-MAD, 16 runs (156 atoms): 1,257 to 3,129 s each on 4 vCPUs (AMD EPYC, Intel Xeon).", "relaxation of the sheet on the film with PET-MAD and D3, 16 runs (192 atoms): 306 to 1,503 s each on 4 vCPUs (AMD EPYC, Intel Xeon).", "r²SCAN+rVV10 relaxation of the stack in our DFT code, 16 runs (192 atoms): 70 to 248 s each on 16 vCPUs (AMD EPYC, Intel Xeon)."]}